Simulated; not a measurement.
{"formula": "MgGaCrO4", "space_group": "P4_122", "property": "relaxed structure and formation energy", "method": {"name": "r²SCAN+U (U = 1 eV on Cr)", "program": "dft", "known_error": "On oxides and halides with a U in our tests, it missed measured formation enthalpies by 0.03 eV per atom and volumes by 1% on average. Its competing phases and elements may have used any of our builds. Put on one zero, their energies agreed within 0.13 meV per atom in nine of ten, but about one magnetic run in fifty ended in another state."}, "notes": ["A learned potential took the relaxation's first steps, and DFT finished it. No distortion of lower symmetry was looked for, except any that an order of spins or orbitals brings, so the crystal may be unstable against one.", "The hull is built from a list of measured and predicted phases of these elements, in the same method. Most of those were relaxed by a learned potential and then loosely by DFT, which in a few left the potential's cell as it was.", "The energies of the metals with a U, and of O₂, F₂ and Cl₂, each have a shift that is fitted to measured formation enthalpies.", "A label such as O1 counts that element's sites, in the structure's order.", "The formation energy is relative to hcp Mg, α-Ga, Cr's fitted energy and O₂'s fitted energy.", "Its gap is called direct or indirect in the zone of the magnetic cell, which is twice as large as the crystal's primitive cell and folds its bands.", "In our tests on oxides, the gap in r²SCAN with a U missed measured ones by 0.5 eV on average, and was about as often too wide as too narrow.", "r²SCAN+U can choose the wrong magnetic order, or give one to a crystal that really has none."], "structure": {"cell": {"a": 5.909, "c": 8.326}, "sites": [["Mg", "4c", 0.2492, 0.2492, 0.375], ["Ga", "4a", 0, 0.2498, 0], ["Cr", "4b", 0.5, 0.2518, 0], ["O", "8d", 0.0234, 0.2495, 0.7613], ["O", "8d", 0.2485, 0.4775, 0.9898]], "relaxed_in": "r²SCAN+U (U = 1 eV on Cr)", "before_relaxation": {"source": "a calculated one from the Open Quantum Materials Database", "space_group": "P4_122", "cell": {"a": 5.916, "c": 8.318}, "sites": [["Mg", "4c", 0.2502, 0.2502, 0.375], ["Ga", "4a", 0, 0.249, 0], ["Cr", "4b", 0.5, 0.2491, 0], ["O", "8d", 0.0203, 0.2488, 0.7601], ["O", "8d", 0.249, 0.478, 0.991]]}}, "values": {"formation_energy_eV_per_atom": -2.537, "energy_above_hull_meV_per_atom": 22, "band_gap_eV": 3.92, "gap_is_direct": false, "least_direct_gap_eV": 3.96, "density_g_per_cm3": 4.8, "volume_Å3_per_atom": 10.38, "magnetic_order": "antiferromagnetic", "kind_of_order_is_decided_in_this_method": true, "net_moment_μB_per_formula_unit": 0.0, "dimensions_of_bonding": 3, "is_polar": false, "nearest_neighbours_Å": {"Mg–O": 1.97, "Ga–O": 1.99, "Cr–O": 2.0}, "neighbours": {"Mg": "4 O at 1.97 Å [MgO₄ tetrahedron]", "Ga": "6 O at 1.99 Å [GaO₆ octahedron, angles 84 to 96°]", "Cr": "6 O (4 at 2.00 and 2 at 2.01 Å) [CrO₆ octahedron, angles 84 to 96°]", "O1": "1 Mg at 1.97 Å, 2 Ga at 1.99 Å and 1 Cr at 2.01 Å", "O2": "1 Mg at 1.97 Å, 1 Ga at 1.99 Å and 2 Cr at 2.00 Å"}, "shortest_distances_of_other_pairs_Å": {"Cr–Cr": 2.94, "Ga–Ga": 2.95, "Ga–Cr": 2.95, "Mg–Ga": 3.45, "Mg–Cr": 3.46, "Mg–Mg": 3.61}, "lowest_mixture_of_other_formulas": [{"formula": "MgCr2O4", "space_group": "Fd-3m", "share_of_atoms": 0.5, "formation_energy_eV_per_atom": -2.621, "structure_is_from": "the Materials Project"}, {"formula": "MgGa2O4", "space_group": "P4_122", "share_of_atoms": 0.5, "formation_energy_eV_per_atom": -2.477, "structure_is_from": "OQMD"}], "energy_above_that_mixture_meV_per_atom": 12}, "notes_on_the_results": {"notes": ["Through its 4 O, Mg shares corners with 6 Ga and 6 Cr. Through its 6 O, Ga shares edges with 2 Ga and 4 Cr, and corners with 6 Mg. Through its 6 O, Cr shares edges with 4 Ga and 2 Cr, and corners with 6 Mg.", "The crystal lies 22 meV per atom above another structure of this formula, one from OQMD in space group P4_122 too but with its atoms arranged differently. That structure has a formation energy of −2.559 eV per atom and 10.1 Å³ per atom, and is listed with 28 atoms in its primitive cell. On its own mesh of k-points, that structure's gap is 3.4 eV in r²SCAN+U (a full calculation may find another magnetic order, and a gap that differs by about 1 eV).", "Occupations of the d shells' natural orbitals, out of 1 for each spin, with U = 1 eV on Cr: Cr, majority 0.99 × 2, 0.98, 0.31 × 2 and minority 0.24 × 2, 0.08 × 3."]}, "run_times": {"relaxation_and_ground_state": ["The learned potential PET-OMat, first guess at the structure, which DFT may not use (28 atoms): 12 s on 4 vCPUs (AMD EPYC).", "r²SCAN+U single point, 5 runs (28 atoms): from 17 s (36 k-points, light settings) to 32 s (36 k-points, spin-polarised) on 4 vCPUs (AMD EPYC), summing to 1.9 min.", "r²SCAN+U single point, 8 runs (spin-polarised): from 10 s (56 atoms, 16 k-points, light settings) to 47 s (56 atoms, 96 k-points) on 16 vCPUs (AMD EPYC), summing to 2.9 min.", "r²SCAN+U relaxation, 3 runs (spin-polarised, 5 steps): from 17 s (28 atoms, 36 k-points) to 32 s (56 atoms, 3×3×3 k-mesh) on 16 vCPUs (AMD EPYC), summing to 80 s.", "r²SCAN+U single point with band energies, 2 runs (56 atoms, 96 k-points, spin-polarised): 79 s (bands at 28 k-points) and 1.8 min (bands at 53 k-points) on 16 vCPUs (AMD EPYC).", "Together these used 2.1 vCPU-hours."]}}